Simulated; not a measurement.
{"formula": "WCl4", "space_group": "P-1", "property": "phonon spectrum", "method": {"name": "harmonic phonons by finite displacements in r²SCAN+U+rVV10", "program": "The DFT code for the forces and phonopy 4.13 for the interpolation, with our own scripts for the force constants and sums", "known_error": "In our tests of r²SCAN on magnetic insulators, mostly with a U, the highest optical frequency at Γ, without any longitudinal shift, was typically 1% from the measured one and at worst 35% (17 crystals), and the entropy, which lacks the spins' part, up to 22% too low (4)."}, "notes": ["The force constants are from frozen waves at 8 distinct wavevectors, on a superlattice that is at least 13 Å across.", "The LO–TO splitting is from Born charges and ε∞ found by perturbation theory with PBEsol+U, on the crystal as relaxed in PBEsol+U, with a U of 6.2 eV on W, so the longitudinal modes and the highest frequency are less sure than the rest.", "The optical frequencies at Γ are without the shift of the longitudinal modes.", "The sums over the modes are given whether or not the crystal survives to each temperature, and leave out anharmonicity, thermal expansion and the spins' part.", "An instability between the calculated wavevectors could be missed, as could a weak one to a uniform strain.", "The Debye temperature is that of a Debye spectrum with the same mean frequency, and can lie far from the usual one, which rests on the sound waves.", "The dispersion's lines are in the reciprocal axes of the conventional cell, and run from Γ up to the wave that doubles the primitive cell. A point with * is interpolated, which is least sure for the lowest branches, and can make a real mode imaginary. At ζ = 0 the longitudinal modes have their shift for that direction.", "Wavevectors q are in the reciprocal axes of the conventional cell.", "The values leave out spin–orbit coupling.", "The remaining notes are on the crystal's structure and ground state.", "The magnetic orders were compared without spin–orbit coupling, which is strong on W, and can change which is lowest.", "r²SCAN+U+rVV10 can choose the wrong magnetic order, or give one to a crystal that really has none.", "With a U, an order of the d orbitals can distort a crystal far more than it really does."], "caution": "Some of these results are doubtful; see the notes after them.", "structure": {"cell": {"a": 6.724, "b": 6.839, "c": 6.901, "alpha": 104.88, "beta": 106.7, "gamma": 115.57}, "sites": [["W", "2i", 0.2459, 0.2465, 0.0004], ["Cl", "2i", 0.0221, 0.7996, 0.8192], ["Cl", "2i", 0.0363, 0.7713, 0.3012], ["Cl", "2i", 0.4701, 0.7349, 0.6989], ["Cl", "2i", 0.4792, 0.6938, 0.1745]], "relaxed_in": "r²SCAN+U+rVV10 (U = 3 eV on W)", "starting_structure": "a calculated one from the Materials Project"}, "values": {"has_imaginary_modes": false, "highest_frequency_cm-1": 391, "optical_frequencies_at_gamma_cm-1": [42, 61, 77, 83, 100, 109, 113, 114, 116, 139, 147, 167, 175, 186, 194, 247, 248, 260, 262, 277, 287, 300, 304, 345, 354, 363, 364], "highest_longitudinal_frequency_at_gamma_cm-1": 390, "frequencies_at_zone_boundary_cm-1": {"q = (0, 0, 1/2)": [23, 27, 48, 59, 66, 89, 90, 103, 108, 114, 117, 119, 138, 147, 166, 173, 180, 190, 245, 247, 260, 262, 280, 292, 300, 302, 351, 358, 361, 381], "q = (1/2, 1/2, 0)": [24, 30, 49, 55, 76, 80, 89, 102, 112, 112, 114, 120, 134, 151, 166, 178, 180, 190, 244, 247, 259, 262, 277, 289, 302, 304, 355, 358, 362, 377], "q = (1/2, 1/2, 1/2)": [39, 39, 50, 68, 80, 82, 93, 107, 111, 114, 117, 124, 133, 151, 164, 172, 174, 186, 243, 247, 259, 262, 284, 294, 303, 309, 338, 361, 361, 367], "q = (0, 1/2, 0)": [39, 42, 45, 47, 73, 84, 85, 95, 111, 112, 115, 116, 144, 147, 156, 158, 190, 191, 253, 255, 273, 277, 278, 292, 294, 296, 348, 349, 365, 365], "q = (1/2, 0, 1/2)": [40, 43, 46, 48, 72, 83, 85, 97, 114, 117, 119, 119, 148, 152, 162, 163, 183, 185, 252, 254, 267, 276, 290, 295, 298, 303, 349, 350, 364, 364], "q = (0, 1/2, 1/2)": [46, 49, 50, 50, 72, 84, 85, 96, 113, 115, 116, 118, 146, 148, 159, 160, 187, 188, 252, 254, 269, 274, 280, 292, 296, 297, 359, 360, 367, 368], "q = (1/2, 0, 0)": [47, 49, 50, 51, 72, 84, 85, 96, 112, 115, 116, 117, 147, 150, 161, 162, 186, 187, 252, 254, 269, 274, 280, 293, 295, 295, 360, 360, 367, 368]}, "dispersion_cm-1": {"(ζ, 0, 0)": {"ζ = 0": [0, 0, 0, 42, 61, 77, 83, 109, 113, 114, 116, 116, 140, 147, 167, 175, 186, 194, 247, 259, 262, 272, 277, 287, 300, 305, 345, 363, 364, 375], "ζ = 1/4*": [23, 26, 46, 58, 61, 62, 100, 105, 106, 112, 116, 118, 141, 151, 160, 171, 186, 191, 246, 262, 265, 270, 279, 289, 298, 301, 351, 363, 365, 372], "ζ = 1/2": [47, 49, 50, 51, 72, 84, 85, 96, 112, 115, 116, 117, 147, 150, 161, 162, 186, 187, 252, 254, 269, 274, 280, 293, 295, 295, 360, 360, 367, 368]}, "(0, ζ, 0)": {"ζ = 0": [0, 0, 0, 42, 61, 77, 83, 108, 109, 113, 114, 116, 143, 147, 167, 175, 186, 194, 247, 259, 262, 277, 281, 287, 300, 305, 345, 354, 363, 364], "ζ = 1/4*": [21, 22, 48, 58, 59, 60, 98, 105, 106, 110, 114, 116, 143, 150, 157, 168, 188, 193, 247, 260, 266, 277, 280, 289, 298, 299, 346, 353, 364, 365], "ζ = 1/2": [39, 42, 45, 47, 73, 84, 85, 95, 111, 112, 115, 116, 144, 147, 156, 158, 190, 191, 253, 255, 273, 277, 278, 292, 294, 296, 348, 349, 365, 365]}, "(0, 0, ζ)": {"ζ = 0": [0, 0, 0, 42, 61, 77, 83, 101, 109, 113, 114, 116, 139, 147, 167, 175, 186, 194, 247, 248, 260, 262, 277, 287, 300, 306, 345, 363, 364, 377], "ζ = 1/4*": [15, 19, 34, 51, 64, 83, 86, 102, 108, 114, 115, 118, 139, 147, 166, 174, 183, 192, 246, 247, 260, 263, 278, 289, 300, 304, 347, 362, 362, 379], "ζ = 1/2": [23, 27, 48, 59, 66, 89, 90, 103, 108, 114, 117, 119, 138, 147, 166, 173, 180, 190, 245, 247, 260, 262, 280, 292, 300, 302, 351, 358, 361, 381]}}, "density_of_states": {"bin_width_cm-1": 20, "percent_of_modes": [1, 4, 7, 7, 4, 16, 2, 6, 5, 6, 0, 0, 7, 8, 9, 3, 0, 6, 7, 0]}, "mean_frequency_cm-1": 187, "mean_frequency_by_element_cm-1": {"W": 129, "Cl": 202}, "debye_temperature_of_the_mean_frequency_K": 359, "widest_gap_cm-1": 49, "branch_groups": [{"branches": 12, "range_cm-1": [0, 125], "kinetic_energy_percent": {"Cl": 66, "W": 34}}, {"branches": 6, "range_cm-1": [133, 194], "kinetic_energy_percent": {"Cl": 89, "W": 11}}, {"branches": 8, "range_cm-1": [243, 318], "kinetic_energy_percent": {"Cl": 90}}, {"branches": 4, "range_cm-1": [338, 391], "kinetic_energy_percent": {"Cl": 88, "W": 12}}], "zero_point_energy_meV_per_atom": 34.8, "vibrational_free_energy_meV_per_atom": {"50 K": 34, "100 K": 29, "200 K": 9, "298 K": -21, "600 K": -155, "1000 K": -393}, "vibrational_entropy_J_per_K_mol_atoms": {"50 K": 5.0, "100 K": 12.6, "200 K": 25.0, "298 K": 33.8, "600 K": 50.5, "1000 K": 63.0}, "isochoric_heat_capacity_J_per_K_mol_atoms": {"50 K": 7.6, "100 K": 14.6, "200 K": 20.9, "298 K": 22.9, "600 K": 24.4, "1000 K": 24.7}, "isochoric_specific_heat_at_298_K_J_per_g_K": 0.352, "mean_on_site_force_constant_N_per_m": {"W": 293, "Cl": 107}, "rms_displacement_along_one_axis_at_298_K_Å": {"W": 0.12, "Cl": 0.147}, "rms_displacement_along_one_axis_at_0_K_Å": {"W": 0.036, "Cl": 0.06}, "rms_displacement_by_axis_at_298_K_Å": {"W": {"a": 0.122, "b": 0.121, "c": 0.122}, "Cl": {"a": 0.148, "b": 0.15, "c": 0.147}}}, "measured": ["Measured on WCl4 (C2/m): heat capacity 129.7 J/(mol K) (298 K).", "Measured on WCl4 (C2/m): heat capacity 129.5 J/(mol K) (298 K).", "Measured on WCl4 (C2/m): standard entropy 198 J/(mol K), or 39.6 J/(K·mol of atoms) (298 K).", "Measured on WCl4 (C2/m): standard entropy 198.3 J/(mol K) (298 K).", "Measured on WCl4 (rhombohedral): standard entropy 198.3 J/(mol K), or 39.66 J/(K·mol of atoms) (298 K)."], "ground_state": {"method": "r²SCAN+U+rVV10", "program": "dft", "energy_above_hull_meV_per_atom": 31, "magnetic_order": "antiferromagnetic"}, "notes_on_the_results": {"notes": ["The zone's boundary is listed only where a wave doubles the cell. The softest mode there has 58% of its kinetic energy on W and 42% on Cl.", "The forces are those of its calculated antiferromagnetic order at 0 K.", "Its d or f orbitals are ordered, and how its modes split depends on which of their states the search found.", "The remaining notes are on the crystal's structure and ground state.", "The crystal's relaxation began in space group C2/m with 10 atoms in the primitive cell, and didn't keep that symmetry.", "Another structure of this formula, one built by analogy with a form of MoCl₄, in space group P2/c, lies 29 meV per atom below the crystal.", "A U works against bonds between atoms of Mo or W, and favours moments in their place. In this crystal, atoms of Mo or W have moments, and their polyhedra share edges or faces. Not all such neighbours really bond. But if these do, their moments, their couplings and the gap may be false, and a form with shorter bonds may be more stable.", "The gap in r²SCAN+U+rVV10 may be too narrow, but a U on Mo or W can also open a gap in a crystal that is really a metal."]}, "run_times": {"this_property": ["r²SCAN+U+rVV10 single point, 145 runs (spin-polarised): from 30 s (20 atoms, 96 k-points) to 2.5 min (40 atoms, 48 k-points) on 16 vCPUs (AMD EPYC), summing to 4.0 h.", "PBEsol+U single point, 4 runs (20 atoms, spin-polarised): from 11 s (12 k-points, light settings) to 24 s (24 k-points) on 4 vCPUs (AMD EPYC), summing to 66 s.", "PBEsol+U search for the lowest filling of the orbitals, 2 runs (20 atoms, spin-polarised, light settings): 16 s (4 k-points) and 90 s (8 k-points) on 4 vCPUs (AMD EPYC).", "PBEsol+U relaxation, 3 runs (20 atoms, spin-polarised): from 11 s (18 k-points, 2 steps) to 28 s (24 k-points, 10 steps) on 16 vCPUs (AMD EPYC), summing to 62 s.", "PBEsol+U single point with band energies, 3 runs (20 atoms, 90 k-points, spin-polarised): from 20 s (bands at 15 k-points) to 37 s (bands at 103 k-points) on 16 vCPUs (AMD EPYC), summing to 91 s.", "PBEsol+U DFPT permittivity and Born charges with their ground state (20 atoms, 60 k-points, 96-point k-mesh for the field's response in a reduced basis, spin-polarised): 8.2 min on 16 vCPUs (AMD EPYC).", "phonopy, phonon spectrum and thermal properties from given force constants (10 atoms): 4 s on 4 vCPUs (AMD EPYC).", "phonopy, phonon density of states from given force constants (10 atoms): 3 s on 4 vCPUs (AMD EPYC).", "phonopy, phonon dispersion from given force constants (10 atoms): 2 s on 4 vCPUs (AMD EPYC).", "Together these used 67 vCPU-hours."]}}